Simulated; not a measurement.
{"formula": "Ac6OsO12", "space_group": "R-3", "property": "effective masses", "method": {"name": "r²SCAN without spin–orbit coupling or phonons, as the bare bands' conductivity masses, averaged over each edge's carriers at 300 K", "program": "The DFT code and BoltzTraP2 26.3.1"}, "notes": ["A carrier's mass is the harmonic mean over directions.", "The distance to the next band is the least at one k-point, among the states within 0.1 eV of the edge.", "The masses are averaged over magnetic domains.", "A density-of-states mass is that of one band with both spins which would hold as many carriers.", "Spin–orbit coupling on its heavy atoms can change the masses markedly.", "The moments are held in their order, which a real crystal may have lost at 300 K. Another order, even of nearly the same energy, can halve or double a heavy mass.", "Coordinates of k are in the reciprocal axes of the conventional cell.", "The remaining notes are on the crystal's structure and ground state.", "The magnetic orders were compared without spin–orbit coupling, which is strong on Os, and can change which is lowest.", "r²SCAN can choose the wrong magnetic order, or give one to a crystal that really has none."], "caution": "Some of these results are doubtful; see the notes after them.", "values": {"electron_mass_mₑ": 15, "electron_masses_by_direction_mₑ": {"in the ab plane": 17, "along c": 14}, "electron_density_of_states_mass_mₑ": 6.3, "effective_density_of_conduction_states_at_300_K_per_cm3": 4e+20, "conduction_bottom_at": "zone-boundary point k = (0, 1, 0.5)", "distance_to_the_next_conduction_band_of_its_spin_eV": 2.7, "distance_to_the_conduction_bottom_of_the_other_spin_eV": 0.59, "hole_mass_mₑ": 10, "hole_masses_by_direction_mₑ": {"in the ab plane": 10, "along c": 11}, "hole_density_of_states_mass_mₑ": 6.2, "effective_density_of_valence_states_at_300_K_per_cm3": 3.9e+20, "valence_top_at": "near k = (0.5, 0.05, 0.23)", "distance_to_the_next_valence_band_of_its_spin_eV": 0.0, "distance_to_the_valence_top_of_the_other_spin_eV": 1.07}, "structure": {"cell": {"a": 10.643, "c": 10.233}, "sites": [["Ac", "18f", 0.0496, 0.2554, 0.6513], ["Os", "3a", 0, 0, 0], ["O", "18f", 0.04, 0.1709, 0.8966], ["O", "18f", 0.0404, 0.229, 0.4064]], "relaxed_in": "r²SCAN", "starting_structure": "a calculated one from the Alexandria database"}, "ground_state": {"method": "r²SCAN", "program": "dft", "energy_above_hull_meV_per_atom": 12, "magnetic_order": "ferromagnetic", "kind_of_order_is_decided_in_this_method": false}, "notes_on_the_results": {"notes": ["The gap of these bands, 0.31 eV, is well under HSE06's, 1.46, but HSE06 can overstate the gaps of such compounds, so either may be the nearer.", "The real crystal may be a metal, without these band edges.", "A check of the slopes at some points suggests that the interpolation makes the holes about 10% too heavy.", "The remaining notes are on the crystal's structure and ground state.", "The magnetic order is undecided, since the lowest states are too close to rank with confidence. The spins lie 7.0 Å or more apart and hardly couple, so they would be paramagnetic at all but the lowest temperatures.", "A distortion to a lower symmetry strains the crystal by up to 0.4% and shifts atoms by up to 0.06 Å, which is averaged out in the structure that is given.", "Without a U, the gap in r²SCAN of a compound with moments on an open d shell can be several times too narrow."], "on_the_method": {"known_error": "We have no test on magnets or on bands as narrow as its electrons' and holes', whose masses depend strongly on the functional, and whose real carriers often hop as small polarons."}}, "run_times": {"this_property": ["r²SCAN single point with band energies, 6 runs (19 atoms, 128 k-points, spin-polarised): from 66 s (bands at 14 k-points) to 4.8 min (bands at 307 k-points) on 16 vCPUs, summing to 21 min.", "BoltzTraP2, band interpolation and Boltzmann transport (19 atoms, 3 bands, 367 irreducible k-points): 4 s on 4 vCPUs (AMD EPYC).", "Together these used 5.7 vCPU-hours."]}}